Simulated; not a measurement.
{"formula": "Rb3Li2NpCl9", "space_group": "P-3m1", "property": "orbital make-up of the electronic states", "method": {"name": "r²SCAN+U (U = 1 eV on Np), with Löwdin's projections of the states", "program": "dft", "known_error": "We haven't tested it with a U on an f shell, and without a U another choice of orbitals often changes a share by 10 to 60% of itself, and typically moves a centre by 0.1 eV, or by 0.3 for an early metal's d and 0.7 for a metal's p."}, "notes": ["The DFT code projects the states on free atoms' orbitals, made orthogonal by Löwdin's method, and our own script averages over energy, so counts and shares are approximate.", "A shell's centre is the mean energy of the middle 80% of its filled states, over all its element's atoms, and its marks are the means around their 10% and 90% points. Its count includes its share of the bonds, so a formally empty shell has one too.", "Energies are from the valence-band top, and states are counted down to −12 eV, or −17 for Rb 4p, Np 6d and Cl 3p. A shell may have gaps between its marks, so its centre is a mean and needn't be a level. Weight in a distant band can pull a mark far out, and the centre too.", "The U lowers the filled states of the shell that it acts on and raises the empty ones, so these figures depend on its size.", "In reality the 5f states of Np are much changed by spin–orbit coupling and by correlation, which are left out, so their figures are only a rough guide.", "The shares of the highest filled and the lowest empty state are means over any states that are degenerate with them. Those within 0.3 eV can differ, since a flatter band nearby can outweigh that state.", "The rest of the states lies in shells that aren't named, such as most elements' outer s, or in no orbital, as between the atoms. Most metals' empty p shells aren't projected on, so their neighbours' counts and shares take in part of that weight.", "The d shell of Np is wide enough to take in part of the neighbours' states, so its weight in the filled states can be too high.", "These states are calculated without spin–orbit coupling, which would split Rb 4p.", "The remaining notes are on the crystal's structure and ground state.", "The ground state's moments on neptunium are the spins alone, without the orbital moments that spin–orbit coupling brings. The real moments on neptunium, and their order, may be quite different, or they may vanish.", "r²SCAN+U can choose the wrong magnetic order, or give one to a crystal that really has none."], "caution": "The crystal's structure or ground state is in some doubt; see the notes after the results.", "values": {"filled_shells": {"Rb 4p": {"electrons_per_atom": 6.0, "centre_eV": -9.09, "lower_mark_eV": -9.1, "upper_mark_eV": -9.0}, "Np 6d": {"electrons_per_atom": 2.2, "centre_eV": null, "lower_mark_eV": null, "upper_mark_eV": -2.2}, "Np 5f": {"electrons_per_atom": 3.8, "centre_eV": -1.13, "lower_mark_eV": -2.2, "upper_mark_eV": -0.4}, "Cl 3p": {"electrons_per_atom": 5.6, "centre_eV": -1.63, "lower_mark_eV": -2.9, "upper_mark_eV": -0.5}}, "shares_within_0.3_eV_of_the_valence_band_top_percent": {"Cl 3p": 97, "Np 5f": 2, "the rest": 1}, "shares_within_0.3_eV_of_the_conduction_band_bottom_percent": {"Np 5f": 84, "Cl 3p": 14, "the rest": 2}, "shares_of_the_highest_filled_state_percent": {"Cl 3p": 96, "Np 5f": 4}, "shares_of_the_lowest_empty_state_percent": {"Np 5f": 88, "Cl 3p": 10, "the rest": 3}, "other_spins_edge_below_the_valence_band_top_eV": 0.02, "other_spins_edge_above_the_conduction_band_bottom_eV": 0.68, "top_and_bottom_have_opposite_spins": false}, "structure": {"cell": {"a": 7.288, "c": 9.199}, "sites": [["Rb", "1a", 0, 0, 0], ["Rb", "2d", "1/3", "2/3", 0.286], ["Li", "2d", "1/3", "2/3", 0.8888], ["Np", "1b", 0, 0, 0.5], ["Cl", "3e", 0.5, 0, 0], ["Cl", "6i", 0.1678, 0.8322, 0.6647]], "relaxed_in": "r²SCAN+U (U = 1 eV on Np)", "starting_structure": "a calculated one from the Alexandria database"}, "ground_state": {"method": "r²SCAN+U", "program": "dft", "energy_above_hull_meV_per_atom": 19, "magnetic_order": "ferromagnetic", "kind_of_order_is_decided_in_this_method": false}, "notes_on_the_results": {"notes": ["Part of Np 6d lies far down, among the s bands, which pull its lower mark down to −14.3 eV, and can pull its centre too, which comes out at −4.90 eV, so neither is given as a value.", "The highest energy at which Rb 4p holds most of the states is −8.96 eV, and the next band begins 5.25 eV above that.", "The remaining notes are on the crystal's structure and ground state.", "The magnetic order is undecided, since the lowest states are too close to rank with confidence. The spins lie 7.3 Å or more apart and hardly couple, so they would be paramagnetic at all but the lowest temperatures.", "The gap depends on the order: in r²SCAN+U and on the same k-points, another state, with opposed spins and no net moment, has a gap that is 0.05 eV wider.", "The electrons with a U may settle in several states, and this is the lowest that a search found in this cell."]}, "run_times": {"this_property": ["r²SCAN+U single point with density of states (15 atoms, 48 k-points, 486-point k-mesh for the density of states, spin-polarised): 49 s on 16 vCPUs (Intel Xeon)."]}}